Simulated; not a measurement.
{"formula": "MgS2O6F2", "space_group": "P-3", "property": "spin–orbit splittings at the band edges", "method": {"name": "r²SCAN with spin–orbit coupling", "program": "dft", "known_error": "In our tests on 11 semiconductors with no atom heavier than tellurium, r²SCAN's split-off energies were typically 5% under the measured ones (in Carrier and Wei, arXiv:cond-mat/0403409), while its gaps are usually too narrow, and its spin splittings have had only one test against measurement (Sakano et al., arXiv:1205.3005)."}, "notes": ["The bands, and so the gap, were made self-consistent with spin–orbit coupling, with no atom moved.", "The crystal has an inversion, which with time reversal keeps every level twofold, so no band's spins are split.", "The remaining notes are on the crystal's structure and ground state.", "The gap in r²SCAN+rVV10 is typically 20 to 30% too narrow, by our tests."], "structure": {"cell": {"a": 5.038, "c": 6.515}, "sites": [["Mg", "1a", 0, 0, 0], ["S", "2d", "1/3", "2/3", 0.2345], ["O", "6g", 0.0851, 0.3654, 0.1827], ["F", "2d", "1/3", "2/3", 0.4734]], "relaxed_in": "r²SCAN+rVV10", "starting_structure": "a guess, made by putting other elements into another crystal's structure, and relaxing or resizing it with learned potentials"}, "values": {"r²SCAN_gap_without_the_coupling_eV": 7.09, "r²SCAN_gap_with_the_coupling_eV": 7.1, "valence_top_at": "L", "conduction_bottom_at": "Γ", "valence_spin_splitting_meV": 0, "valence_spin_splitting_coefficient_α_eV_Å": 0, "conduction_spin_splitting_meV": 0, "conduction_spin_splitting_coefficient_α_eV_Å": 0}, "ground_state": {"method": "r²SCAN+rVV10", "program": "dft", "energy_above_hull_meV_per_atom": 0, "magnetic_order": "none"}, "notes_on_the_results": {"notes": ["Without the coupling, neither edge is a threefold level that lies clear of the other bands, so no split-off energy is given."]}, "run_times": {"this_property": ["r²SCAN single point, 2 runs (11 atoms): 6 s (81 k-points) and 9 s (288 k-points) on 4 vCPUs.", "r²SCAN single point with band energies, 2 runs (11 atoms, 81 k-points): 4 s (bands at 25 k-points) and 11 s (bands at 88 k-points) on 4 vCPUs (AMD EPYC).", "r²SCAN+SOC single point with band energies (11 atoms, 81 k-points, with a search for the band edges over many further k-points): 8 s on 16 vCPUs (AMD EPYC).", "Together these used 4.1 vCPU-minutes."]}}